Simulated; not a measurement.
{"material": "amorphous In₆₁Ga₃₉ oxide", "nominal_atomic_percent": {"Ga": 15.6, "In": 24.4, "O": 60.0}, "how_its_cells_were_made": "The learned potential PET-MAD-S 1.6 cooled 6 melts of about 100 atoms (starting temperature 3300 to 3600 K) at 72 to 240 K/ps, with its pressure corrected to DFT's, to 45% of their starting temperature, and then to 300 K in a few ps. VASP, in r²SCAN+rVV10 without spin, then relaxed each glass's atoms and volume at 0 K. Springs kept the hot anions from pairing. So fast a quench leaves more disorder than a real glass has, and the composition may really crystallise or unmix.", "cell": "Number 6 of 6. One cell's values scatter about the glass's.", "atoms_in_the_cell": {"Ga": 16, "In": 24, "O": 60}, "structure": {"method": "A learned potential's quench, last relaxed in r²SCAN+rVV10 by our DFT code.", "cubic_cell_side_angstrom": 10.987, "positions_angstrom": {"Ga": [[8.95, 8.13, 8.64], [4.64, 4.58, 10.33], [8.7, 6.36, 6.3], [1.48, 5.3, 9.55], [1.86, 0.49, 8.98], [5.83, 6.06, 1.66], [1.4, 4.49, 4.66], [0.75, 6.55, 7.17], [8.08, 8.29, 1.35], [10.17, 6.68, 3.29], [0.92, 10.76, 5.69], [6.17, 6.74, 7.91], [10.09, 10.23, 10.79], [10.61, 6.97, 0.15], [9.72, 2.44, 9.91], [2.38, 8.44, 1.61]], "In": [[7.28, 2.92, 7.31], [7.95, 5.04, 10.07], [7.11, 10.85, 2.31], [9.89, 10.03, 3.6], [1.85, 7.95, 4.43], [9.48, 0.1, 7.41], [1.39, 0.63, 2.12], [1.12, 2.9, 7.27], [4.11, 2.79, 4.31], [2.12, 2.7, 10.84], [4.08, 4.68, 7.21], [3.93, 10.51, 3.94], [9.72, 2.14, 4.52], [4.46, 0.9, 0.84], [5.17, 8.66, 10.61], [2.44, 5.56, 1.92], [3.98, 8.62, 6.91], [1.99, 8.66, 9.29], [6.58, 7.95, 4.56], [10.47, 4.02, 1.53], [7.33, 4.69, 4.31], [7.19, 0.16, 9.83], [7.37, 2.95, 1.82], [4.48, 1.21, 7.44]], "O": [[5.16, 8.11, 8.64], [0.4, 0.68, 4.11], [8.18, 9.73, 8.31], [8.8, 6.34, 4.46], [5.17, 10.21, 2.24], [0.58, 10.18, 9.52], [9.32, 7.02, 1.67], [2.67, 3.74, 6.0], [2.25, 9.82, 2.76], [3.17, 8.58, 10.98], [4.82, 6.48, 6.6], [8.86, 3.64, 3.21], [6.82, 4.72, 0.83], [10.21, 9.97, 5.8], [4.26, 5.78, 0.76], [3.14, 7.3, 2.94], [9.92, 5.27, 10.8], [3.17, 10.26, 8.2], [6.48, 7.58, 0.79], [6.41, 1.21, 8.2], [4.2, 2.94, 0.05], [7.77, 6.77, 8.94], [0.71, 4.87, 7.94], [6.04, 3.24, 3.51], [0.68, 0.79, 7.24], [1.05, 7.23, 1.28], [2.16, 7.69, 7.44], [10.69, 10.4, 1.52], [7.8, 4.74, 6.34], [9.1, 2.77, 0.6], [3.47, 1.35, 2.73], [0.79, 6.99, 9.57], [1.15, 6.22, 5.38], [5.31, 3.14, 6.56], [6.59, 1.34, 0.87], [9.67, 8.4, 10.34], [7.87, 8.97, 3.16], [0.34, 5.24, 3.02], [1.51, 4.66, 0.27], [10.92, 8.25, 3.76], [5.02, 9.13, 5.16], [8.79, 1.75, 6.38], [3.24, 4.94, 9.11], [2.82, 2.03, 8.44], [9.99, 7.2, 7.31], [0.49, 2.49, 9.42], [9.29, 0.64, 9.67], [5.27, 10.64, 10.29], [6.17, 6.24, 3.44], [2.37, 9.66, 5.46], [7.28, 7.53, 6.47], [8.07, 9.98, 0.57], [4.01, 1.0, 5.43], [2.82, 4.25, 3.47], [0.87, 2.5, 1.58], [2.44, 0.63, 10.98], [0.12, 3.38, 5.41], [8.58, 0.71, 3.46], [5.91, 4.98, 9.01], [8.5, 3.4, 8.93]]}}, "density": {"method": "The volume that VASP's r²SCAN+rVV10 gave after the learned potential's quench.", "known_error": "It was 4% from the measured density (root mean square) in 45 oxide glasses and dense films.", "g_per_cm3": 6.05}, "thermal_conductivity": {"method": "Calculated by the harmonic theory of Allen and Feldman, in r²SCAN+rVV10 without spin, by our plane-wave PAW DFT code. That relaxed the cell's atoms again at its volume, to 0.003 eV/Å, and found its force constants by perturbation theory, at 500 eV and Γ. They were interpolated to 4×4×4 wavevectors, with the long-ranged forces of the Born charges. A mode's diffusivity sums its couplings to the others by the heat flux, and we gave that sum's delta function a Gaussian's standard deviation of 0.99 meV, which is four spacings of the lower half of the modes. The modes have Bose–Einstein statistics, and the structure is frozen at every temperature. Anharmonicity, the long free paths of sound waves, any electrons' heat and a film's interfaces are left out.", "known_error": "It usually reads low, and it failed its check on films. For about 55 bulk oxide glasses at room temperature, it gave a median 0.8 of the measured value, and 0.65 to 1.1 for eight in ten. About a quarter of those were measured as diffusivities, which we multiplied by our own heat capacities. For 19 oxide and nitride films the median was 0.8 too, but that range was 0.5 to 1.6, and it predicted the changes between one laboratory's films no better than assuming none. In–Zn and In–Ga–Zn oxides read 0.45 to 0.75, and no oxide of Hf or Zr could be checked. Other temperatures are nearly unchecked, and the cold values can be much lower still, as Si₃N₄'s was at 100 K.", "at_300_k_w_per_m_k": 0.745, "along_x_y_and_z_at_300_k_w_per_m_k": [0.718, 0.751, 0.764], "by_temperature_w_per_m_k": {"100 K": 0.445, "150 K": 0.569, "200 K": 0.65, "250 K": 0.706, "300 K": 0.745, "400 K": 0.792, "500 K": 0.818, "600 K": 0.833}}, "dielectric_response": {"method": "Perturbation theory in r²SCAN+rVV10 by our DFT code, on a shifted 2×2×2 mesh, with the ions' part from the harmonic modes at Γ. One soft mode can dominate that part in a cell.", "known_error": "These weren't themselves checked against measurements. In 356 oxide cells both constants were a median 2% above those of a method in VASP, whose static constant erred by about 25% against measured oxides. That one was 1.6 to 1.8 times too high for five of nine films with much La or Zr, and only 0.4 to 0.6 of the four highest measured constants, those of Nb₂O₅, SrTa₂O₆, LaLuO₃ and a bismuth borate.", "electronic_dielectric_constant": 4.05, "static_dielectric_constant": 14.3, "mean_born_charges_e": {"Ga": 2.93, "In": 3.21, "O": -2.07}}, "notes_on_the_results": {"remarks": ["1 of the 6 melts showed Bragg peaks at first, and ended amorphous only when cooled again, faster."]}, "run_times": ["r²SCAN+rVV10 relaxation, perturbation theory with a field and Allen–Feldman sums in our DFT code (100 atoms): 655 s on 16 vCPUs (AMD EPYC)."]}